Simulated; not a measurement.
{"subject": "A step of wet etching: the Si–N bond of Si(OH)₃–N(SiH₃)₂, attacked in water by NH₃, with 3 further water molecules", "context": "The cluster is a free molecule that stands for one site of silicon nitride, with no lattice to hold it. The etchant is met in ammonia and the SC-1 clean. Clusters and etchants are crossed systematically, so this needn't be a workable etch, and one step's rate isn't a film's etch rate.", "cluster_smiles": "O[Si:1](O)(O)[N:2]([SiH3])[SiH3]", "etchant_smiles": "[NH3:3]", "numbered_atoms": "1 is the centre, 2 leaves it, and 3 or an atom like it attacks. Protons on N, O, S and halogens are free to move, so the names are of the starting forms.", "total_charge": 0, "method": {"search": "A learned potential (OrbMol-v2), with a correction for the solvent that we fitted to DFT, searched at random for the complexes, intermediates and saddles, with protons passing directly or by way of the other molecules. It kept only paths on which the named etchant breaks the named bond, though a water may bind the centre too, and which leave the cluster's other bonds whole. So an attack by another of the molecules, on another bond or on a capping group may be faster. Most of that search ran on a quicker network that we taught to copy the potential, which then refined the lowest. All structures are closed shells, so no path by way of radicals, or of the solid's own electrons and holes, was searched.", "structures_and_vibrations": "B3LYP-D4 in PySCF, in a C-PCM continuum of water with SMD's radii (but at least 2 Å for metals), then converged the lowest candidates, followed each saddle downhill to both its ends by relaxations in short steps, and gave the vibrations, by differences of its forces. Its basis is def2-SVP on H to F, and def2-TZVP on heavier atoms without the main groups' f functions, with diffuse functions on N, chalcogens and halogens. Every structure, vibration and energy here is from DFT or beyond. ", "energies": "Final energies are single points by PySCF, in the def2-TZVPD basis with density fitting, in SMD's continuum of water at 25 °C, with SMD18's radii for Br and I and at least 2 Å for each metal. Elements past Kr have def2's scalar-relativistic core potentials, and there is no other relativity, no spin–orbit coupling and no counterpoise correction. The second continuum is C-PCM, with 1.2 times the van der Waals radii (1.32 Å for H, and at least 2.4 Å for metals) and no surface tensions. The values in a vacuum are on the same structures. There most ions with two or more negative charges don't bind their last electrons, which only the basis holds in. CCSD(T) is a composite estimate of its basis limit in a vacuum, with ωB97M-V's solvation energy added: Hartree–Fock in quadruple zeta, MP2's correlation extrapolated from triple and quadruple zeta (both by PySCF), and Psi4's DLPNO-CCSD(T) less its local MP2 in triple zeta, with its normal cut-offs, but for a tight one on pairs and looser ones on triples. The bases are jun-cc-pV(n+d)Z for H, B to F and Al to Cl, cc-pwCVnZ for the d block, and aug-cc-pwCVnZ less its highest diffuse shell for the heavier p block, with core potentials from Cu on. The d block's outer cores and the heavier p block's d shells are correlated, and other cores are frozen. On 14 small reactions of ours, the local approximation was 0.014 eV (0.6% of their mean size) from canonical CCSD(T) on average, and at most 0.04 eV (3%), and bound every complex a little too weakly.", "charges_and_bond_orders": "Charges, Wiberg's bond orders (both in intrinsic atomic orbitals) and frontier levels are ωB97M-V's in SMD. Atoms are numbered by their lines in that point's own structure, and angles are in degrees.", "free_energies": "A free energy adds to each method's energy the zero-point and thermal terms of a rigid rotor and harmonic oscillator, with Grimme's free-rotor entropy for soft modes, at 1 mol/L. Each state is the lowest arrangement that was found for it, with no symmetry number or entropy of conformers, so values are for one bond. Changes of conformer and of hydrogen bonds, the moves of protons away from an intermediate's centre or within the reactants' and products' complexes, and a metal's uptake of water are all taken to be fast.", "barriers_and_rates": "The barrier is the largest rise in free energy along the path, from the separate reactants, their complex, or any intermediate that is reached before that rise's top. B3LYP-D4, with estimated thermal terms, judges which minima off the path are so reached. But where such a minimum seemed deep enough to raise the barrier, and its way in lay within about 30 kJ/mol of that top, ωB97M-V at 25 °C settles it for all methods. Every method's barrier is along the path that is lowest by ωB97M-V, which needn't be its own lowest. Rates are Eyring's, with no tunnelling or recrossing. The continuum is that of pure water at 25 °C at every temperature, which is a rough stand-in for a hot or concentrated bath, and its own entropy is counted in the energy. Bringing molecules together costs a gas's entropy here, so a barrier from the separate reactants probably grows too fast with temperature, by roughly 15 kJ/mol in 100 K, and these rates give no reliable activation energy."}, "known_errors": "These calculations missed their check against measurements, in every method. On 31 measured rates of molecules in water, ωB97M-V's barriers are 13 kJ/mol (17%) off on average, which is over a hundredfold in rate. It orders 49 of 53 clearly different pairs of molecules' rates rightly, but its differences are about as far off as the measured ones are large. Against 19 etch rates of Si, Ge and their compounds, each taken as one site's barrier, it's 27 kJ/mol (30%) off, and orders only 16 of 21 clear pairs rightly, so it doesn't predict selectivities. Its 22 activation energies are 30 kJ/mol (51%) too low on average. No molecule tested an oxidation, fluoride's attack on Si, or any bond of Si or Ge but Si–O, and nothing tested HfO₂, ZrO₂, a low-k film or any III–V compound but AlN. For Si–N bonds, ωB97M-V's barriers are 38 kJ/mol (40%) too low on average against six etch rates of silicon nitride, and they wrongly make it faster than silica in dilute HF. In our own tests, three new searches in place of the one, with an earlier and less thorough way of following them up, moved 102 barriers by 4 kJ/mol (6%) on average, 13 of them by over 10, and by at most 26. Converging and vibrating the structures again in a triple-zeta basis on every atom moved 21 smaller cases' barriers by 1.2 kJ/mol (1.4%) on average, and by at most 4. The forces leave out the grid's response. Adding it, on a finer grid, moved 34 structures' free energies by 0.3 kJ/mol on average (0.4% of a typical barrier), and by at most 3.", "separate_reactants": {"about": "The zero of every level is the cluster alone at 1 mol/L, and the etchant together with its waters at 1 mol/L, each in the continuum.", "cluster": {"centre": "Si2", "centre's_charge": 1.9, "centre's_neighbours": [{"atoms": "Si2–N5", "group": "N(Si)(Si), which leaves", "length_ang": 1.715, "bond_order": 0.74, "charge": -1.35, "hydrogen_bonds_accepted": 0}, {"atoms": "Si2–O1", "group": "OH", "length_ang": 1.641, "bond_order": 0.75, "charge": -0.9, "hydrogen_bonds_accepted": 0, "angle_from_the_leaving_atom": 103}, {"atoms": "Si2–O3", "group": "OH", "length_ang": 1.64, "bond_order": 0.75, "charge": -0.91, "hydrogen_bonds_accepted": 0, "angle_from_the_leaving_atom": 114}, {"atoms": "Si2–O4", "group": "OH", "length_ang": 1.64, "bond_order": 0.75, "charge": -0.91, "hydrogen_bonds_accepted": 0, "angle_from_the_leaving_atom": 114}], "highest_filled_eV": -9.952, "lowest_empty_eV": 0.668}, "etchant_with_its_waters": {"molecules": "NH₃ + 3 H₂O", "highest_filled_eV": -10.594, "imaginary_modes_counted_as_real_per_cm": ["14i"]}}, "mechanism": "associative: the centre takes a new group, and the bond breaks afterwards", "lowest_path_found": [{"point": "the reactants' complex", "molecules": "Si₃H₈NO₃⁻ + NH₄⁺ + 3 H₂O", "free_energy_at_25_C_kJ_per_mol": {"ωB97M-V": 21.1, "PBE0-D3(BJ)": 11.6, "r²SCAN-D4": 9.1, "LC-ωPBE-D3(BJ)": 18.7, "ωB97M-V in C-PCM": 22.7}, "energy_without_thermal_terms_by_ωB97M-V_kJ_per_mol": -50.7, "centre": "Si2", "centre's_charge": 1.83, "centre's_neighbours": [{"atoms": "Si2–N5", "group": "N(Si)(Si), which leaves", "length_ang": 1.741, "bond_order": 0.68, "charge": -1.35, "hydrogen_bonds_accepted": 0}, {"atoms": "Si2–O1", "group": "OH", "length_ang": 1.673, "bond_order": 0.67, "charge": -0.89, "hydrogen_bonds_accepted": 1, "angle_from_the_leaving_atom": 104}, {"atoms": "Si2–O3", "group": "O", "length_ang": 1.592, "bond_order": 0.93, "charge": -1.07, "hydrogen_bonds_accepted": 2, "angle_from_the_leaving_atom": 109}, {"atoms": "Si2–O4", "group": "OH", "length_ang": 1.649, "bond_order": 0.74, "charge": -0.94, "hydrogen_bonds_accepted": 0, "angle_from_the_leaving_atom": 111}]}, {"point": "saddle 1", "what": "Between the two ends of its descents, Si2–N8 forms.", "unstable_mode_per_cm": "99i", "that_mode_mostly_changes": ["Si2–N8"], "free_energy_at_25_C_kJ_per_mol": {"ωB97M-V": 112.0, "PBE0-D3(BJ)": 113.2, "r²SCAN-D4": 107.4, "LC-ωPBE-D3(BJ)": 116.1, "ωB97M-V in C-PCM": 113.8}, "energy_without_thermal_terms_by_ωB97M-V_kJ_per_mol": 42.2, "centre": "Si2", "centre's_charge": 1.82, "centre's_neighbours": [{"atoms": "Si2–N5", "group": "NH(Si)(Si), which leaves", "length_ang": 1.924, "bond_order": 0.46, "charge": -1.1, "hydrogen_bonds_accepted": 0}, {"atoms": "Si2–O1", "group": "O", "length_ang": 1.576, "bond_order": 1.0, "charge": -1.07, "hydrogen_bonds_accepted": 2, "angle_from_the_leaving_atom": 103}, {"atoms": "Si2–O3", "group": "OH", "length_ang": 1.637, "bond_order": 0.74, "charge": -0.93, "hydrogen_bonds_accepted": 0, "angle_from_the_leaving_atom": 96}, {"atoms": "Si2–O4", "group": "OH", "length_ang": 1.649, "bond_order": 0.72, "charge": -0.9, "hydrogen_bonds_accepted": 0, "angle_from_the_leaving_atom": 94}, {"atoms": "Si2–N8", "group": "NH₃", "length_ang": 2.721, "bond_order": 0.13, "charge": -0.83, "hydrogen_bonds_accepted": 0, "angle_from_the_leaving_atom": 173}]}, {"point": "intermediate 1", "what": "an adduct", "molecules": "Si₃H₁₂N₂O₃ + 3 H₂O", "free_energy_at_25_C_kJ_per_mol": {"ωB97M-V": 92.2, "PBE0-D3(BJ)": 91.4, "r²SCAN-D4": 85.7, "LC-ωPBE-D3(BJ)": 91.9, "ωB97M-V in C-PCM": 98.0}, "energy_without_thermal_terms_by_ωB97M-V_kJ_per_mol": 14.3, "centre": "Si2", "centre's_charge": 1.81, "centre's_neighbours": [{"atoms": "Si2–N5", "group": "NH(Si)(Si), which leaves", "length_ang": 2.136, "bond_order": 0.32, "charge": -1.11, "hydrogen_bonds_accepted": 0}, {"atoms": "Si2–O1", "group": "O", "length_ang": 1.592, "bond_order": 0.94, "charge": -1.08, "hydrogen_bonds_accepted": 2, "angle_from_the_leaving_atom": 92}, {"atoms": "Si2–O3", "group": "OH", "length_ang": 1.662, "bond_order": 0.69, "charge": -0.93, "hydrogen_bonds_accepted": 0, "angle_from_the_leaving_atom": 86}, {"atoms": "Si2–O4", "group": "OH", "length_ang": 1.666, "bond_order": 0.7, "charge": -0.89, "hydrogen_bonds_accepted": 0, "angle_from_the_leaving_atom": 84}, {"atoms": "Si2–N8", "group": "NH₃", "length_ang": 1.986, "bond_order": 0.42, "charge": -0.76, "hydrogen_bonds_accepted": 0, "angle_from_the_leaving_atom": 174}]}, {"point": "saddle 2", "what": "Between the two ends of its descents, Si2–N5 breaks.", "unstable_mode_per_cm": "134i", "that_mode_mostly_changes": ["Si2–N5"], "free_energy_at_25_C_kJ_per_mol": {"ωB97M-V": 89.1, "PBE0-D3(BJ)": 88.6, "r²SCAN-D4": 83.2, "LC-ωPBE-D3(BJ)": 89.3, "ωB97M-V in C-PCM": 94.8}, "energy_without_thermal_terms_by_ωB97M-V_kJ_per_mol": 18.0, "note": "By ωB97M-V, with the thermal terms, it lies under a neighbouring minimum, and so is no barrier from that side.", "centre": "Si2", "centre's_charge": 1.82, "centre's_neighbours": [{"atoms": "Si2–N5", "group": "NH(Si)(Si), which leaves", "length_ang": 2.284, "bond_order": 0.24, "charge": -1.12, "hydrogen_bonds_accepted": 0}, {"atoms": "Si2–O1", "group": "OH", "length_ang": 1.651, "bond_order": 0.72, "charge": -0.93, "hydrogen_bonds_accepted": 0, "angle_from_the_leaving_atom": 86}, {"atoms": "Si2–O3", "group": "O", "length_ang": 1.585, "bond_order": 0.94, "charge": -1.07, "hydrogen_bonds_accepted": 2, "angle_from_the_leaving_atom": 88}, {"atoms": "Si2–O4", "group": "OH", "length_ang": 1.66, "bond_order": 0.72, "charge": -0.91, "hydrogen_bonds_accepted": 0, "angle_from_the_leaving_atom": 82}, {"atoms": "Si2–N8", "group": "NH₃", "length_ang": 1.957, "bond_order": 0.44, "charge": -0.76, "hydrogen_bonds_accepted": 0, "angle_from_the_leaving_atom": 176}], "other_imaginary_modes_counted_as_real_per_cm": ["29i", "7i"]}, {"point": "the products' complex", "molecules": "SiH₇NO₄ + Si₂H₇N + 2 H₂O", "free_energy_at_25_C_kJ_per_mol": {"ωB97M-V": 17.5, "PBE0-D3(BJ)": 18.8, "r²SCAN-D4": 13.1, "LC-ωPBE-D3(BJ)": 18.3, "ωB97M-V in C-PCM": 25.0}, "energy_without_thermal_terms_by_ωB97M-V_kJ_per_mol": -55.2, "centre": "Si2", "centre's_charge": 1.86, "centre's_neighbours": [{"atoms": "Si2–N5", "group": "NH(Si)(Si), which leaves", "length_ang": 4.064, "bond_order": 0, "charge": -1.18, "hydrogen_bonds_accepted": 1}, {"atoms": "Si2–O1", "group": "OH", "length_ang": 1.679, "bond_order": 0.7, "charge": -0.93, "hydrogen_bonds_accepted": 0}, {"atoms": "Si2–O3", "group": "OH", "length_ang": 1.675, "bond_order": 0.69, "charge": -0.93, "hydrogen_bonds_accepted": 0}, {"atoms": "Si2–O4", "group": "OH", "length_ang": 1.748, "bond_order": 0.59, "charge": -0.9, "hydrogen_bonds_accepted": 1}, {"atoms": "Si2–N8", "group": "NH₃", "length_ang": 1.981, "bond_order": 0.41, "charge": -0.76, "hydrogen_bonds_accepted": 0}, {"atoms": "Si2–O9", "group": "OH", "length_ang": 1.675, "bond_order": 0.69, "charge": -0.89, "hydrogen_bonds_accepted": 1}], "imaginary_modes_counted_as_real_per_cm": ["8i"]}], "barrier": {"at_25_C_kJ_per_mol": {"ωB97M-V": 112.0, "PBE0-D3(BJ)": 113.2, "r²SCAN-D4": 107.4, "LC-ωPBE-D3(BJ)": 116.1, "ωB97M-V in C-PCM": 113.8}, "range_over_the_methods_kJ_per_mol": 8.7, "that_range_as_percent_of_ωB97M-V's_barrier": 8, "by_ωB97M-V_it_runs": "from the separate reactants to saddle 1", "its_parts_by_ωB97M-V_kJ_per_mol": {"energy_in_a_vacuum": 15.3, "the_continuum": 26.9, "zero_point_energy": 12.0, "thermal_enthalpy": -3.6, "minus_T_times_entropy": 61.4}, "the_same_rise_by_the_structures'_B3LYP-D4_kJ_per_mol": 107.1}, "rates": [{"celsius": 25, "barrier_by_ωB97M-V_kJ_per_mol": 112.0, "log10_of_the_rate_per_second_with_1_mol_per_L_of_etchant": {"ωB97M-V": -6.8, "PBE0-D3(BJ)": -7.0, "r²SCAN-D4": -6.0, "LC-ωPBE-D3(BJ)": -7.5, "ωB97M-V in C-PCM": -7.1}, "log10_of_the_dilute_rate_constant_from_the_separate_reactants_by_ωB97M-V_L_per_mol_s": -6.8}, {"celsius": 80, "barrier_by_ωB97M-V_kJ_per_mol": 123.4, "log10_of_the_rate_per_second_with_1_mol_per_L_of_etchant": {"ωB97M-V": -5.4, "PBE0-D3(BJ)": -5.6, "r²SCAN-D4": -4.7, "LC-ωPBE-D3(BJ)": -6.0, "ωB97M-V in C-PCM": -5.7}}], "net_reaction": {"about": "That bond's reaction with the neutral reagent, between separate molecules in the continuum with no explicit water, each at 1 mol/L but for water, which is pure. Against eight measured equilibria, ωB97M-V's net reactions are 28 kJ/mol (109%) too favourable for the four in which HF replaces a borate's OH, and 6 (47%) off on average for the rest.", "smiles": "N + O[Si](O)(O)N([SiH3])[SiH3] >> N[Si](O)(O)O + [SiH3]N[SiH3]", "free_energy_at_25_C_kJ_per_mol": {"ωB97M-V": 4.7, "PBE0-D3(BJ)": 5.0, "r²SCAN-D4": 4.2, "LC-ωPBE-D3(BJ)": 6.9, "CCSD(T)": 5.5, "ωB97M-V in C-PCM": 8.0}, "energy_without_thermal_terms_by_ωB97M-V_kJ_per_mol": 16.3}, "other_saddles_or_held_points": {"about": "These are the structures' own B3LYP-D4 energies, with no thermal terms, above the reactants' complex. None is on the paths above.", "list": [{"between": ["the reactants' complex", "an adduct"], "is_a_saddle": true, "energy_kJ_per_mol": 60.3, "changing_bonds_ang": ["Si–N 2.54"]}, {"between": ["intermediate 1", "an adduct"], "is_a_saddle": true, "energy_kJ_per_mol": 104.5, "changing_bonds_ang": ["O–H 1.04", "O–H 1.18", "O–H 1.50", "O–H 1.25"]}, {"between": ["the products' complex", "an adduct"], "is_a_saddle": true, "energy_kJ_per_mol": 105.6, "changing_bonds_ang": ["Si–N 2.04", "O–H 1.03", "O–H 1.52", "O–H 1.26", "O–H 1.17"]}, {"between": ["an adduct", "an adduct"], "is_a_saddle": true, "energy_kJ_per_mol": 107.7, "changing_bonds_ang": ["N–H 1.17", "O–H 1.38"]}, {"between": ["intermediate 1", "an adduct"], "is_a_saddle": true, "energy_kJ_per_mol": 108.4, "changing_bonds_ang": ["O–H 1.04", "N–H 1.15", "O–H 1.44", "O–H 1.51"]}, {"between": ["the products' complex", "an adduct"], "is_a_saddle": true, "energy_kJ_per_mol": 112.1, "changing_bonds_ang": ["Si–N 2.83"]}]}, "starts_in_the_search": 9345, "series": ["Si–N(SiH₃)₂, with NH₂ or OH on the centre, in which what changes is the number of OH groups on the centre", "Si(OH)₃ bound to N, in which what changes is the group that leaves", "Si(OH)₃ bound to SiH₃ through a bridge, in which what changes is the bridge", "Si(OH)₃–N(SiH₃)₂ with each etchant"], "structures_ang": {"the separate cluster": ["O 1.370 1.654 0.759", "Si 0.498 1.068 -0.501", "O 1.405 0.837 -1.848", "O -0.605 2.141 -1.068", "N -0.192 -0.372 0.126", "Si 0.093 -0.876 1.779", "Si -1.209 -1.384 -0.876", "H 1.863 2.482 0.658", "H 2.133 0.199 -1.802", "H -1.312 2.427 -0.471", "H 1.529 -1.132 2.041", "H -0.408 0.120 2.756", "H -0.659 -2.144 1.958", "H -0.630 -2.744 -1.007", "H -2.565 -1.513 -0.288", "H -1.310 -0.761 -2.216"], "the reactants' complex": ["O 0.396 -2.274 -0.065", "Si 0.210 -0.738 -0.700", "O -1.252 -0.138 -0.511", "O 0.680 -0.896 -2.273", "N 1.343 0.224 0.206", "Si 0.724 1.585 1.094", "Si 3.040 -0.145 0.273", "N -2.511 -0.730 1.725", "O -0.014 1.282 -3.783", "O -1.995 1.878 -2.006", "O -0.306 -2.364 2.625", "H -0.001 -3.009 -0.556", "H -1.822 -1.315 2.239", "H 0.483 -0.123 -2.860", "H 1.887 2.219 1.772", "H 0.092 2.605 0.221", "H -0.252 1.194 2.141", "H 3.468 -0.502 1.652", "H 3.327 -1.291 -0.622", "H 3.863 1.016 -0.157", "H -2.734 0.104 2.277", "H -3.369 -1.265 1.568", "H 0.027 -2.392 1.698", "H 0.663 1.975 -3.768", "H -0.738 1.613 -3.189", "H -1.801 2.685 -1.505", "H -1.729 1.120 -1.392", "H -2.050 -0.451 0.780", "H 0.368 -1.868 3.115"], "saddle 1": ["O 1.203 0.352 -0.680", "Si -0.323 -0.018 -0.553", "O -0.803 -1.224 0.444", "O -1.368 0.251 -1.800", "N -1.016 1.429 0.508", "Si -0.740 1.159 2.290", "Si -2.718 1.954 0.127", "N 0.328 -2.105 -2.173", "O 1.072 -3.042 1.103", "O 1.449 2.903 -0.029", "O 2.988 -1.372 0.155", "H -0.383 2.220 0.260", "H -0.151 -1.941 0.667", "H -1.320 -0.407 -2.509", "H -1.890 0.384 2.792", "H 0.547 0.466 2.472", "H -0.708 2.504 2.902", "H -3.564 0.750 0.077", "H -2.702 2.722 -1.129", "H -3.131 2.817 1.259", "H 0.991 -2.589 -1.564", "H 0.848 -1.832 -3.010", "H -0.358 -2.804 -2.467", "H 1.856 -2.519 0.785", "H 1.059 -3.840 0.553", "H 1.502 3.447 -0.828", "H 1.500 1.954 -0.350", "H 2.331 -0.673 -0.160", "H 3.501 -0.946 0.858"], "intermediate 1": ["O 1.247 0.337 -0.717", "Si -0.241 -0.228 -0.779", "O -0.849 -1.236 0.393", "O -1.357 0.333 -1.882", "N -0.980 1.369 0.432", "Si -0.576 1.049 2.143", "Si -2.690 1.779 0.113", "N 0.245 -1.766 -1.936", "O 1.019 -3.092 1.136", "O 1.582 2.863 -0.208", "O 2.940 -1.286 0.439", "H -0.388 2.157 0.122", "H -0.270 -1.997 0.647", "H -1.528 -0.174 -2.687", "H -1.696 0.301 2.750", "H 0.703 0.327 2.265", "H -0.455 2.362 2.825", "H -3.488 0.542 0.014", "H -2.791 2.628 -1.088", "H -3.189 2.555 1.280", "H 0.943 -2.356 -1.471", "H 0.671 -1.460 -2.817", "H -0.539 -2.382 -2.178", "H 1.795 -2.512 0.915", "H 1.117 -3.875 0.573", "H 1.638 3.331 -1.053", "H 1.519 1.882 -0.452", "H 2.318 -0.616 0.003", "H 3.298 -0.837 1.218"], "saddle 2": ["O -1.315 -0.318 -1.306", "Si -0.866 0.333 0.143", "O 0.512 -0.029 0.836", "O -1.769 1.668 0.543", "N 0.263 1.887 -1.092", "Si 1.479 2.601 -0.015", "Si 0.841 1.129 -2.587", "N -1.956 -0.907 1.194", "O 0.715 -0.008 3.463", "O -0.532 -2.911 -1.507", "O 1.500 -2.375 0.222", "H -1.108 -1.281 -1.426", "H 0.635 -0.028 2.462", "H -2.513 1.550 1.151", "H 0.957 2.789 1.352", "H 2.684 1.747 -0.043", "H 1.849 3.937 -0.554", "H 1.952 1.952 -3.140", "H -0.248 1.092 -3.583", "H 1.383 -0.211 -2.290", "H -2.951 -0.916 0.944", "H -0.463 2.577 -1.316", "H -1.899 -0.719 2.201", "H -1.615 -1.865 1.064", "H 0.746 -0.939 3.727", "H -1.152 -3.539 -1.107", "H 0.222 -2.842 -0.864", "H 1.148 -1.468 0.496", "H 1.501 -2.906 1.032"], "the products' complex": ["O 1.882 0.187 2.724", "Si 1.451 0.699 1.184", "O 2.457 1.707 0.302", "O 2.042 -0.717 0.348", "N -1.024 -1.338 -1.313", "Si -1.222 -2.865 -0.505", "Si -2.277 -0.381 -2.051", "N 0.872 2.360 2.096", "O -0.155 0.533 0.738", "O -2.430 2.019 1.087", "O 1.787 -0.876 -2.359", "H 2.339 -0.667 2.746", "H 3.017 1.240 -0.335", "H 1.674 -1.563 0.643", "H -0.054 -3.095 0.381", "H -2.465 -2.798 0.300", "H -1.324 -4.019 -1.438", "H -2.661 -0.867 -3.404", "H -1.805 1.018 -2.184", "H -3.471 -0.439 -1.177", "H 1.653 2.823 2.569", "H 0.475 3.041 1.442", "H 1.939 -0.779 -1.385", "H -0.113 -1.244 -1.792", "H 0.158 2.181 2.807", "H -2.562 2.473 0.242", "H -1.602 1.499 0.961", "H -0.373 -0.163 0.078", "H 1.792 0.030 -2.702"]}, "run_times": ["search by a learned potential (OrbMol-v2) plus a model of solvation (29 atoms): 813 s on 32 vCPUs (Intel Xeon).", "convergence of saddles, with the descents to their ends, by B3LYP-D4 in C-PCM water, in PySCF, 9 runs (29 atoms): 386 to 970 s each on 8 vCPUs (AMD EPYC, Intel Xeon).", "relaxation of the lowest candidates by B3LYP-D4 in C-PCM water, in PySCF, 3 runs (29 atoms): 371 to 628 s each on 8 vCPUs (AMD EPYC, Intel Xeon).", "vibrations by B3LYP-D4 in C-PCM water, in PySCF, 5 runs (29 atoms): 572 to 868 s each on 32 vCPUs (AMD EPYC, Intel Xeon).", "def2-TZVPD single points in PySCF, in four functionals in SMD water, and in ωB97M-V also in C-PCM and a vacuum, 14 runs (4 to 29 atoms): 14 to 1,210 s each on 4 vCPUs (AMD EPYC, Intel Xeon).", "search by a learned potential (OrbMol-v2) plus a model of solvation, 2 runs (13 to 16 atoms): 198 to 248 s each on 16 vCPUs (AMD EPYC).", "relaxation of the lowest candidates by B3LYP-D4 in C-PCM water, in PySCF, 5 runs (4 to 16 atoms): 19 to 279 s each on 4 vCPUs (AMD EPYC, Intel Xeon).", "vibrations by B3LYP-D4 in C-PCM water, in PySCF (16 atoms): 222 s on 16 vCPUs (Intel Xeon).", "vibrations by B3LYP-D4 in C-PCM water, in PySCF, 4 runs (4 to 13 atoms): 12 to 175 s each on 4 vCPUs (AMD EPYC).", "search by a learned potential (OrbMol-v2) plus a model of solvation, 3 runs (4 to 10 atoms): 14 to 237 s each on 4 vCPUs (AMD EPYC)."]}